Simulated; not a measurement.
{"formula": "La2RhAs2", "space_group": "P6_3/mmc", "property": "relaxed structure and formation energy", "method": {"name": "r²SCAN+rVV10", "program": "dft"}, "notes": ["A learned potential took the relaxation's first steps, and DFT finished it. No distortion of lower symmetry was looked for, except any that an order of spins or orbitals brings, so the crystal may be unstable against one.", "The hull is built from a list of measured and predicted phases of these elements, in the same method. Most of those were relaxed by a learned potential and then loosely by DFT, which in a few left the potential's cell as it was.", "In our tests the cohesive energies of 22 transition metals missed by 0.4 eV per atom on average, and a compound carries its elements' errors in proportion.", "The states at the Fermi level are averaged over about 0.1 eV.", "A label such as As1 counts that element's sites, in the structure's order.", "The formation energy is relative to double hcp La, fcc Rh and grey As.", "Our list of phases has no other structure of this formula, so none was compared."], "values": {"formation_energy_eV_per_atom": -1.453, "energy_above_hull_meV_per_atom": 50, "cohesive_energy_eV_per_atom": 5.53, "band_gap_eV": 0.0, "states_at_fermi_level_per_eV_per_atom": 0.68, "unenhanced_sommerfeld_coefficient_mJ_per_K2_per_mol_of_atoms": 1.59, "density_g_per_cm3": 7.11, "volume_Å3_per_atom": 24.78, "magnetic_order": "none", "dimensions_of_bonding": 3, "is_polar": false, "nearest_neighbours_Å": {"Rh–As": 2.47, "La–As": 3.07}, "neighbours": {"La": "6 As (3 at 3.07 and 3 at 3.23 Å) and 3 Rh at 3.23 Å [LaAs₆ octahedron, angles 83 to 94°]", "Rh": "3 As at 2.47 Å and 6 La at 3.23 Å [RhAs₃ trigonal plane]", "As1": "6 La at 3.07 Å", "As2": "3 Rh at 2.47 Å and 6 La at 3.23 Å"}, "lowest_mixture_of_other_formulas": [{"formula": "LaRhAs", "space_group": "I4_1md", "share_of_atoms": 0.6, "formation_energy_eV_per_atom": -1.281, "structure_is_from": "the Materials Project"}, {"formula": "LaAs", "space_group": "Fm-3m", "share_of_atoms": 0.4, "formation_energy_eV_per_atom": -1.834, "structure_is_from": "the Materials Project"}], "energy_above_that_mixture_meV_per_atom": 50}, "structure": {"cell": {"a": 4.274, "c": 15.662}, "sites": [["La", "4f", "1/3", "2/3", 0.6167], ["Rh", "2b", 0, 0, 0.25], ["As", "2a", 0, 0, 0], ["As", "2c", "1/3", "2/3", 0.25]], "relaxed_in": "r²SCAN+rVV10", "before_relaxation": {"source": "a calculated one, made by putting other elements into a structure from the Materials Project or the Crystallography Open Database and relaxing it with the learned potential PET-OMat", "space_group": "P6_3/mmc", "cell": {"a": 4.329, "c": 15.517}, "sites": [["La", "4f", "1/3", "2/3", 0.6175], ["Rh", "2b", 0, 0, 0.25], ["As", "2a", 0, 0, 0], ["As", "2c", "1/3", "2/3", 0.25]]}}, "notes_on_the_results": {"notes": ["Through its 6 As, La shares a face with 1 La, edges with 9 La and 3 Rh, and corners with 9 La (La–As–La 135 to 180°) and 3 Rh. Through its 3 As, Rh shares edges with 6 La, and corners with 6 La and 6 Rh (Rh–As–Rh 120°).", "No lower state came from starting with parallel or opposed spins. The relaxation ended with a net 0.10 μB in its cell of 10 atoms, which counts as only a trace, so the final run had no spin."], "on_the_method": {"known_error": "On compounds with a large volume per atom in our tests, it missed measured formation enthalpies by 0.06 eV per atom and volumes by 1.7% on average. Its competing phases and elements may have used any of our builds. Put on one zero, their energies agreed within 0.13 meV per atom in nine of ten, but about one magnetic run in fifty ended in another state."}}, "run_times": {"relaxation_and_ground_state": ["r²SCAN+rVV10 single point, 8 runs (10 atoms): from 13 s (54 k-points, spin-polarised) to 34 s (576 k-points) on 4 vCPUs (AMD EPYC), summing to 2.7 min.", "r²SCAN+rVV10 single point, 3 runs (20 atoms, spin-polarised, light settings): from 15 s to 18 s (both of those: 96 k-points) on 16 vCPUs (AMD EPYC), summing to 49 s.", "r²SCAN+rVV10 relaxation, 2 runs (10 atoms, 243 k-points, spin-polarised, 5 steps): 19 to 26 s each on 16 vCPUs (AMD EPYC).", "r²SCAN+rVV10 single point with band energies (10 atoms, 243 k-points, bands at 101 k-points): 9 s on 16 vCPUs (AMD EPYC).", "Together these used 38 vCPU-minutes."]}}